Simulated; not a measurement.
{"formula": "LaAgSe2", "space_group": "Pm", "property": "band gap", "method": {"name": "HSE06, without phonons or spin–orbit coupling, but for the values that name the coupling", "program": "dft", "known_error": "In our tests on 80 compounds of Cu or Ag, HSE06 missed the measured gap by 0.35 eV on average, and was usually too narrow."}, "notes": ["Coordinates of k are in the reciprocal axes of the conventional cell."], "caution": "The crystal's structure or ground state is in some doubt; see the notes after the results.", "structure": {"cell": {"a": 4.017, "b": 4.609, "c": 5.703, "beta": 104.19}, "sites": [["Ag", "1a", 0, 0, 0], ["La", "1b", 0.0301, 0.5, 0.4795], ["Se", "1a", 0.4848, 0, 0.3992], ["Se", "1b", 0.7157, 0.5, 0.8987]], "relaxed_in": "r²SCAN+rVV10", "starting_structure": "a calculated one from the Alexandria database"}, "values": {"band_gap_eV": 0.59, "gap_type": "indirect", "valence_top_at": "zone-boundary point k = (0, 0.5, 0.5)", "conduction_bottom_at": "zone-boundary point k = (0, 0, 0.5)", "least_direct_gap_eV": 1.35, "least_direct_gap_at": "zone-boundary point k = (0, 0, 0.5)", "band_gap_with_spin_orbit_eV": 0.58}, "ground_state": {"method": "r²SCAN+rVV10", "program": "dft", "energy_above_hull_meV_per_atom": 111, "band_gap_eV": 0.3, "magnetic_order": "none"}, "notes_on_the_results": {"notes": ["The gap with spin–orbit coupling is HSE06's, less the 0.01 eV that the coupling takes from the gap in r²SCAN on this structure.", "The remaining notes are on the crystal's structure and ground state.", "The crystal's relaxation moved far from the starting structure.", "Another structure of this formula, one built by analogy with a form of LaCuSe₂, in space group P2_1/c, lies 111 meV per atom below the crystal."]}, "run_times": {"this_property": ["HSE06 single point with band energies (4 atoms, 144 k-points, bands at 4 k-points): 31 s on 16 vCPUs (Intel Xeon).", "HSE06 single point (4 atoms, 144 k-points): 9 s on 16 vCPUs (AMD EPYC).", "r²SCAN single point, 2 runs (4 atoms): 8 s (90 k-points) and 32 s (350 k-points) on 4 vCPUs (Intel Xeon).", "r²SCAN single point with band energies, 3 runs (4 atoms, 224 k-points): from 13 s (bands at 17 k-points) to 41 s (bands at 334 k-points) on 4 vCPUs (Intel Xeon), summing to 70 s.", "r²SCAN+SOC single point with band energies (4 atoms, 150 k-points, with a search for the band edges over many further k-points): 30 s on 16 vCPUs (Intel Xeon).", "Together these used 26 vCPU-minutes.", "Of these, the runs added for a study of the band edges with spin–orbit coupling (methods run: r²SCAN, r²SCAN+SOC) used 15 vCPU-minutes.", "A calculation may also rest on runs that weren't added for it."]}}